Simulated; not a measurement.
{"formula": "Ca3Al2", "space_group": "C2/c", "property": "electric field gradients and quadrupole couplings", "method": {"name": "r²SCAN", "program": "dft", "known_error": "In our tests on 74 crystals, 83 quadrupole couplings of various elements lay typically 10% from the measured ones, and within 25% four times in five, though small ones can be far off."}, "notes": ["The gradients are for atoms at rest. Vzz is the tensor's principal value of largest size. A coupling is the size of eQVzz/h, for the isotope's tabulated quadrupole moment Q (Stone, IAEA, INDC(NDS)-0833, 2021). A site's number counts its element's sites in the structure's order."], "caution": "Some of these results are doubtful; see the notes after them.", "structure": {"cell": {"a": 8.639, "b": 8.37, "c": 8.534, "beta": 109.32}, "sites": [["Ca", "4e", 0, 0.18, 0.25], ["Ca", "8f", 0.2044, 0.4559, 0.9734], ["Al", "8f", 0.0931, 0.2091, 0.657]], "relaxed_in": "r²SCAN", "starting_structure": "a calculated one, made by putting other elements into a structure from the Materials Project or the Crystallography Open Database and relaxing it with the learned potential PET-OMat"}, "values": {"sites": {"Ca1": {"Vzz_1e21_V_per_m2": -2.53, "asymmetry": 0.39, "isotope": "43Ca", "quadrupole_coupling_size_MHz": 2.5, "highest_NQR_line_MHz": 0.527}, "Ca2": {"Vzz_1e21_V_per_m2": 1.46, "asymmetry": 0.73, "isotope": "43Ca", "quadrupole_coupling_size_MHz": 1.44, "highest_NQR_line_MHz": 0.291}, "Al": {"Vzz_1e21_V_per_m2": -1.66, "asymmetry": 0.89, "Vzz_axis": "towards a neighbouring Al", "isotope": "27Al", "quadrupole_coupling_size_MHz": 5.89, "highest_NQR_line_MHz": 1.59}}}, "ground_state": {"method": "r²SCAN", "program": "dft", "energy_above_hull_meV_per_atom": 18, "magnetic_order": "none"}, "notes_on_the_results": {"notes": ["By Löwdin's projections, Al's p orbital along the axis of Vzz holds 0.89 electrons, and the two across it 0.92 each on average. These counts move charge from anions to cations, so they compare only between sites with like neighbours, and to about 0.03 electron. In our tests an imbalance of under 0.2 electron followed the gradient poorly.", "At Ca1 and Ca2, a coarser mesh of k-points may change the gradient by up to a quarter, or by 0.04 × 10²¹ V/m² where it is small.", "Where the asymmetry is near 1, Vzz's sign and axis say little."]}, "run_times": {"this_property": ["r²SCAN single point with electric field gradients, 2 runs (10 atoms): 13 s (720 k-points) and 22 s (1,400 k-points) on 16 vCPUs (AMD EPYC).", "r²SCAN single point (10 atoms, 288 k-points): 11 s on 16 vCPUs (AMD EPYC).", "Together these used 12 vCPU-minutes."]}}